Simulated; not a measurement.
{"material": "amorphous Ge₃₉P₅Te₅₆", "nominal_atomic_percent": {"Ge": 39.0, "P": 5.0, "Te": 56.0}, "how_its_cells_were_made": "A learned potential (a NEP) cooled 6 melts of about 100 atoms (starting temperature 1200 K) at 0.7 to 2.1 K/ps, under 0.3 GPa, and another, PET-MAD, annealed them. VASP, in r²SCAN+rVV10 without spin, then relaxed each glass's atoms and volume at 0 K. The melts were cooled under a load, which was chosen to bring six trial glasses near their measured densities. So fast a quench leaves more disorder than a real glass has, and the composition may really crystallise or unmix.", "cells": 6, "density": {"method": "The volume that VASP's r²SCAN+rVV10 gave after the learned potential's quench.", "known_error": "It was about 4% under the measured density in 32 chalcogenide glasses and films.", "g_per_cm3": 5.39}, "thermal_conductivity": {"method": "Calculated by the harmonic theory of Allen and Feldman, in r²SCAN+rVV10 without spin, by our plane-wave PAW DFT code. That relaxed each cell's atoms again at its volume, to 0.003 eV/Å, and found its force constants by perturbation theory, at 300 eV and Γ. They were interpolated to 4×4×4 wavevectors, with the long-ranged forces of the Born charges. Those forces are left out in cells 1, 2, 4, 5 and 6, where the filled and empty levels at that k-point, which may be a defect's, lie within 0.5 eV, and the levels there are smeared by 0.05 eV. A mode's diffusivity sums its couplings to the others by the heat flux, and we gave that sum's delta function a Gaussian's standard deviation of 0.31 to 0.32 meV, which is four spacings of the lower half of the modes. The modes have Bose–Einstein statistics, and the structure is frozen at every temperature. Anharmonicity, the long free paths of sound waves, any electrons' heat and a film's interfaces are left out.", "known_error": "It usually reads low, and it failed its check on changes. For about 35 chalcogenide glasses and films at room temperature, it gave a median of about 0.75 of the measured value, and 0.6 to 1.15 for eight in ten. Most bulk selenides read about 0.7, as did Ge₂Sb₂Te₅, the best-measured film, while one laboratory's films and two Te-rich glasses mostly read high. It followed the changes among bulk Ge–Ga–Se glasses, but among like tellurides it did worse than assuming none. Other temperatures are unchecked, and many such glasses soften or crystallise below 600 K.", "numerical_tests": "In tests on about ten chalcogenide cells, another k-point moved the value at 300 K by up to 4%, and the recommended 500 eV by about 1% at most. Leaving out the Born charges' forces lowered it by 2 to 6%. VASP's force constants, with our own sum, gave 7% more in one cell. Twice the atoms moved GeSe₂'s by −1 ± 3%.", "at_300_k_w_per_m_k": 0.152, "its_standard_error_over_the_cells": 0.004, "by_cell_at_300_k_w_per_m_k": {"1": 0.153, "2": 0.145, "3": 0.141, "4": 0.165, "5": 0.158, "6": 0.147}, "thermal_diffusivity_at_300_k_mm2_per_s": 0.118, "by_temperature_w_per_m_k": {"100 K": 0.142, "150 K": 0.148, "200 K": 0.15, "250 K": 0.151, "300 K": 0.152, "400 K": 0.152, "500 K": 0.152, "600 K": 0.153}}, "minimum_thermal_conductivity": {"method": "Cahill and Pohl's formula, for comparison, with the speeds of sound from Voigt's averages of VASP's r²SCAN+rVV10 elastic constants. For those a learned potential proposed how the ions follow a strain.", "known_error": "It reads high. For about 35 chalcogenides, the value at 300 K was a median 1.3 times the measured one, and 1.1 to 2.1 for eight in ten. Such cells' Young's moduli average about 14% under the measured ones, so the speeds are probably a little low.", "longitudinal_and_transverse_speeds_km_per_s": [2.59, 1.43], "at_300_k_w_per_m_k": 0.3, "at_high_temperature_w_per_m_k": 0.31}, "thermodynamics": {"method": "Our harmonic sums over the same r²SCAN+rVV10 modes of our DFT code, at constant volume.", "known_error": "They weren't checked against measurements. They leave out anharmonicity, expansion, the glass transition and the configurational entropy.", "heat_capacity_j_per_g_k": {"100 K": 0.189, "150 K": 0.215, "200 K": 0.227, "250 K": 0.234, "300 K": 0.237, "400 K": 0.241, "500 K": 0.243, "600 K": 0.244}, "vibrational_entropy_at_300_k_j_per_k_and_mole_of_atoms": 45.1, "zero_point_energy_mev_per_atom": 22.2}, "vibrations": {"method": "Our sums over the same harmonic r²SCAN+rVV10 modes and Allen–Feldman diffusivities of our DFT code, with the cells pooled. A participation ratio is 1 where all atoms share a mode's energy equally.", "known_error": "They weren't checked against measurements. In four cells of various glasses, VASP's wavenumbers agreed within about 5 cm⁻¹ (root mean square). So small a cell describes the lowest band poorly, and overstates a localised mode's participation ratio.", "columns": ["per cent of the modes", "their mean diffusivity in mm²/s", "per cent of the conductivity at 300 K", "their mean participation ratio at Γ", "per cent of the infrared intensity at Γ, by the Born charges of cell 3"], "by_wavenumber_per_cm": {"0 to 50": [19.0, 0.301, 50.0, 0.43, 7.5], "50 to 100": [32.5, 0.14, 39.7, 0.42, 17.4], "100 to 150": [15.8, 0.044, 6.0, 0.2, 22.8], "150 to 200": [16.3, 0.021, 2.9, 0.12, 22.6], "200 to 250": [11.7, 0.015, 1.4, 0.08, 20.1], "250 to 300": [1.9, 0.002, 0.0, 0.03, 5.1], "300 to 350": [1.5, 0.001, 0.0, 0.02, 2.6], "350 to 400": [0.8, 0.0, 0.0, 0.02, 1.8], "400 to 450": [0.5, 0.0, 0.0, 0.02, 0.0], "450 to 500": [0.1, 0.0, 0.0, 0.02, 0.0]}}, "notes_on_the_results": {"remarks": ["1 of the 6 melts showed Bragg peaks at first, and ended amorphous only when cooled again, faster."]}, "run_times": ["r²SCAN+rVV10 relaxation, perturbation theory and Allen–Feldman sums in our DFT code, 5 runs (99 to 101 atoms): 863 to 1,225 s each on 16 vCPUs (AMD EPYC).", "r²SCAN+rVV10 relaxation, perturbation theory with a field and Allen–Feldman sums in our DFT code (99 atoms): 1,004 s on 16 vCPUs (AMD EPYC)."]}